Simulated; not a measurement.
{"formula": "Ba2NiAuN", "space_group": "P4/mmm", "property": "Mössbauer parameters", "of": {"nucleus": "197Au"}, "method": {"name": "r²SCAN", "program": "dft", "known_error": "Those of linear gold(I) were 11 to 38% too small, and those of square-planar gold(III) up to 1.9 mm/s off, most of all where the measured one is near zero."}, "notes": ["Spin–orbit coupling is left out, which can move the gradients at and beside Au. In our tests it moved some heavy elements' by next to nothing, and Bi's in Bi₂Se₃ by over half.", "The line was fitted to shifts from −1.47 to +2.45 mm/s, so one outside that range may be further off."], "values": {"sites": {"Au": {"isomer_shift_mm_per_s": null, "quadrupole_splitting_mm_per_s": -0.89, "Vzz_1e21_V_per_m2": -8.37, "asymmetry": 0, "Vzz_axis": "along c (towards a neighbouring Au)"}}}, "structure": {"cell": {"a": 5.756, "c": 3.569}, "sites": [["Ba", "2e", 0, 0.5, 0.5], ["Ni", "1a", 0, 0, 0], ["Au", "1c", 0.5, 0.5, 0], ["N", "1b", 0, 0, 0.5]], "relaxed_in": "r²SCAN", "starting_structure": "a calculated one from the Alexandria database"}, "ground_state": {"method": "r²SCAN", "program": "dft", "energy_above_hull_meV_per_atom": 32, "magnetic_order": "none"}, "notes_on_the_results": {"notes": ["The parameters are for atoms at rest. Velocities are for the γ ray of 77.3 keV. The splitting has the sign of eQVzz, for the ground level's tabulated quadrupole moment Q of +547 mb (Stone, IAEA, INDC(NDS)-0833, 2021).", "At Au the isomer shift comes out as +7.94 mm/s.", "At Au, a coarser mesh of k-points changes the quadrupole splitting by 0.07 mm/s.", "By Löwdin's projections in the DFT code, Au's d orbitals hold 9.72 electrons, and dxy + dx²−y² − (dxz + dyz)/2 − dz² is −0.01, with z along the axis of Vzz. These counts move charge from anions to cations, so they compare only between sites with like neighbours, and to about 0.03 electron. A positive imbalance makes Vzz more positive, but uneven p orbitals, which aren't counted, often outweigh it.", "The isomer shift is against a source in Pt, from the density at the nucleus by a straight line that is fitted to the measured shifts of 12 sites. It misses those by nearly a fifth of their range, so the shift isn't given as a value."]}, "run_times": {"this_property": ["r²SCAN single point with electric field gradients (5 atoms, 3,136 k-points): 19 s on 4 vCPUs (Intel Xeon).", "r²SCAN single point with electric field gradients on a coarser k-mesh as a check (5 atoms, 1,536 k-points): 16 s on 4 vCPUs (Intel Xeon).", "r²SCAN single point (5 atoms, 720 k-points): 29 s on 4 vCPUs (Intel Xeon).", "Together these used 4.3 vCPU-minutes."]}}